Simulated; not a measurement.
{"reaction": "Ir(Me-amd)(CO)2 → Ir(Me-amd)(CO) + CO", "what": "Loss of CO from dicarbonyl(N,N'-dimethylacetamidinato)iridium as a neutral molecule, in the gas", "ligands": {"Me-amd": "N,N'-dimethylacetamidinato", "CO": "carbonyl"}, "about": "Each species is calculated as one uncharged molecule in vacuum, in its lowest form found, whatever its form in a real solid, liquid or vapour. Molecules are chosen to fill series, and some have never been made.", "series": ["Loss of CO from Ir(CO)2Z as a neutral molecule, in the gas"], "method": {"program": "The DFT code, in Gaussian basis sets, with all electrons and scalar relativity (X2C).", "structures": "Shapes, conformers and spins were searched with the learned potential OrbMol-v2. The lowest few of each spin were then relaxed in PBE0-D3(BJ), which also gave the harmonic vibrations. That used x2c-TZVPPall on C and H, and the energies' basis on other atoms.", "energies": "Single points on those structures, each with a search for lower electronic states, in x2c-TZVPPall (quadruple zeta from K on) with added diffuse functions, and with no counterpoise correction. Open shells are unrestricted, and so is a singlet where that lowers it. Each species has the spin that is lowest in ωB97M-V, which is the main method. ωB97M(2) is a double hybrid. Its second-order term can fail badly for a partly filled d shell, above all in the first row.", "CCSD(T)": "On restricted Hartree–Fock orbitals, in x2c-TZVPPall, plus MP2's change on going to x2c-QZVPPall with added diffuse functions. Hf to Hg instead have cc-pwCVTZ-PP and cc-pwCVQZ-PP, with core potentials. The valence is correlated, with any shells just under it, and the rest is frozen. It isn't extrapolated to a complete basis.", "thermal_terms": "An ideal gas at 1 bar, of rigid rotors with PBE0-D3(BJ)'s unscaled harmonic vibrations. The entropy of modes under about 100 cm⁻¹ is damped by Grimme's formula. Only one conformer counts, so entropies and free energies of floppy molecules are rough. All the methods share these terms, and the spin–orbit shift.", "charges_and_bond_orders": "Intrinsic charges and spin populations come from the DFT code's own form of intrinsic atomic orbitals, and bond orders are Wiberg–Mayer indices in similar orbitals.", "spin_orbit_coupling": "Its shift is that of self-consistent two-component PBE0, in a triple-zeta basis with spin–orbit core potentials on heavy atoms. A light degenerate radical has its first-order lowering instead, and a free F, Cl or Br atom has its hydride's shift plus that lowering (an atom's from the DFT code's built-in PBE atom)."}, "check_against_measurements": "This reaction counts as unchecked, as the check had too few cases like it. On 25 measured binding enthalpies of neutral ligands (mostly CO on transition metals, and amines and ethers on group 13), ωB97M-V is off by a mean of 13 kJ/mol (12%), and misses the marks that were set beforehand.", "check_of_the_search": "Of 139 random reactions that were searched again, with 2.5 times the effort and other random starts, 0 of 263 species and 2 of 32 saddles came out over 4 kJ/mol lower. The largest fall in a barrier was 41 kJ/mol (13%). The reaction enthalpies moved by a mean of 0.1 kJ/mol (0.04%). That leaves out 1 whose repeat hadn't ended.", "products_less_reactants": {"enthalpy_at_298_K_kJ_per_mol": {"ωB97M-V": 262.9, "PBE0-D3(BJ)": 292.7, "r²SCAN-D4": 302.2, "ωB97M(2)": 280.6, "CCSD(T)": 270.1}, "agreement": "The 5 values agree on its sign. They span 39 kJ/mol, or 15% of ωB97M-V's.", "its_parts_kJ_per_mol": {"ωB97M-V electronic energy": 276.0, "spin–orbit shift": -5.9, "PBE0-D3(BJ) zero-point energy": -9.9, "heating to 298 K": 2.7}, "PBE0-D3(BJ)_entropy_at_298_K_J_per_mol_K": 160, "ωB97M-V_Gibbs_energy_at_1_bar_kJ_per_mol": {"298 K": 215, "500 K": 181, "700 K": 147}, "D3(BJ)_dispersion's_part_of_PBE0's_value_kJ_per_mol": 7.5}, "the_broken_bond_in_PBE0-D3(BJ)": {"ligand": "CO", "distances_Å": {"Ir–C": 1.841}, "bond_order": 1.14, "relaxed_force_constant_N_per_m": 433, "ligand's_intrinsic_charge_e": -0.09, "ligand's_Bader_charge_e": -0.18, "electronic_energy_to_part_the_unrelaxed_fragments_kJ_per_mol": 326, "their_relaxation_afterwards_kJ_per_mol": {"the rest": -17, "the ligand": -3}}, "ceilings_on_the_rate": {"method": "A rough ceiling, as no path was searched: the equilibrium constant, times the rate at which the two products would rejoin if every collision of hard spheres 5 Å across did so, and at most kT/h. A barrier to rejoining, a change of spin or the need to line up makes the real rate lower, perhaps by powers of ten. It's the forward rate alone, in the high-pressure limit, so a small molecule at a reactor's pressure can be far slower, and a surface far faster. The rates aren't checked against measurements, and an error of 10 kJ/mol changes one 8-fold at 300 °C. The methods share their entropies, whose error can be tenfold too, and isn't in the spread.", "200 °C": {"log10_of_the_rate_per_s": {"ωB97M-V": -10.6, "PBE0-D3(BJ)": -13.9, "r²SCAN-D4": -14.9, "ωB97M(2)": -12.6, "CCSD(T)": -11.4}, "spread_across_methods_in_powers_of_ten": 4.3, "in_ωB97M-V": {"set_by": "the products' parting", "ΔH_kJ_per_mol": 262, "log10_of_the_prefactor_of_exp(−ΔH/RT)_per_s": 18.3}}, "300 °C": {"log10_of_the_rate_per_s": {"ωB97M-V": -5.5, "PBE0-D3(BJ)": -8.2, "r²SCAN-D4": -9.1, "ωB97M(2)": -7.1, "CCSD(T)": -6.2}, "spread_across_methods_in_powers_of_ten": 3.6, "in_ωB97M-V": {"set_by": "the products' parting", "ΔH_kJ_per_mol": 261, "log10_of_the_prefactor_of_exp(−ΔH/RT)_per_s": 18.3}}, "400 °C": {"log10_of_the_rate_per_s": {"ωB97M-V": -2.0, "PBE0-D3(BJ)": -4.3, "r²SCAN-D4": -5.0, "ωB97M(2)": -3.3, "CCSD(T)": -2.5}, "spread_across_methods_in_powers_of_ten": 3.0, "in_ωB97M-V": {"set_by": "the products' parting", "ΔH_kJ_per_mol": 260, "log10_of_the_prefactor_of_exp(−ΔH/RT)_per_s": 18.2}}}, "species": [{"species": "Ir(Me-amd)(CO)2", "name": "dicarbonyl(N,N'-dimethylacetamidinato)iridium", "formula": "C6H9IrN2O2", "spin": "singlet", "spins_tried": ["singlet", "triplet"], "starts_relaxed": {"by the learned potential": 30, "by DFT, until clearly higher": 2}, "in_PBE0-D3(BJ)": {"bonds_to_the_centre": [{"ligand": "Me-amd", "count": 1, "binds": "by 2 of its 2 possible donor atoms", "distances_Å": {"Ir–N": [2.069, 2.071]}, "sum_of_those_bonds'_orders": 0.8, "ligand's_intrinsic_charge_e": -0.31}, {"ligand": "CO", "count": 2, "distances_Å": {"Ir–C": 1.841}, "bond_order": 1.14, "relaxed_force_constant_N_per_m": 433, "ligand's_intrinsic_charge_e": -0.09}], "angles_degrees": {"C–Ir–C": [90], "C–Ir–N": [103, 104, 166], "N–Ir–N": [63]}, "centre's_charge_e": {"intrinsic": 0.49, "Bader": 0.75}, "dipole_moment_D": 5.13, "highest_filled_level_eV": -5.95, "orbital_gap_eV": 4.58, "zero_point_energy_kJ_per_mol": 392.1, "entropy_at_298_K_J_per_mol_K": 492, "strongest_harmonic_infrared_bands_[cm⁻¹,km/mol]": [[1591, 157], [1606, 146], [2081, 1103], [2149, 797], [3013, 176]], "atoms_Å": "Ir 0.000 0.000 0.000; C 0.270 -2.196 -2.413; N -0.086 -1.752 -1.101; C -0.343 -2.507 -0.045; C -0.393 -3.994 -0.016; N -0.540 -1.725 1.006; C -0.708 -2.168 2.357; H -0.103 -3.201 -2.626; H -0.160 -1.523 -3.156; H 1.356 -2.200 -2.562; H -1.268 -4.334 0.539; H -0.431 -4.414 -1.018; H 0.493 -4.387 0.488; H -1.137 -3.172 2.407; H -1.383 -1.493 2.884; H 0.241 -2.180 2.906; C 0.518 1.260 -1.238; O 0.848 2.017 -2.031; C -0.035 1.294 1.309; O -0.062 2.074 2.146"}}, {"species": "Ir(Me-amd)(CO)", "name": "carbonyl(N,N'-dimethylacetamidinato)iridium", "formula": "C5H9IrN2O", "spin": "singlet", "spins_tried": ["singlet", "triplet"], "starts_relaxed": {"by the learned potential": 46, "by DFT, until clearly higher": 2}, "in_PBE0-D3(BJ)": {"bonds_to_the_centre": [{"ligand": "Me-amd", "count": 1, "binds": "by 2 of its 2 possible donor atoms", "distances_Å": {"Ir–N": [1.957, 2.093]}, "sum_of_those_bonds'_orders": 1.17, "ligand's_intrinsic_charge_e": -0.15}, {"ligand": "CO", "count": 1, "distances_Å": {"Ir–C": 1.812}, "bond_order": 1.31, "relaxed_force_constant_N_per_m": 474, "ligand's_intrinsic_charge_e": -0.16}], "angles_degrees": {"C–Ir–N": [101, 165], "N–Ir–N": [64]}, "centre's_charge_e": {"intrinsic": 0.3, "Bader": 0.54}, "dipole_moment_D": 4.92, "highest_filled_level_eV": -5.43, "orbital_gap_eV": 3.35, "zero_point_energy_kJ_per_mol": 368.8, "entropy_at_298_K_J_per_mol_K": 455, "strongest_harmonic_infrared_bands_[cm⁻¹,km/mol]": [[1435, 75], [1599, 177], [1613, 157], [2068, 1078], [3020, 159]], "atoms_Å": "Ir 0.000 0.000 0.000; C 1.969 -1.045 -2.498; N 1.435 -0.972 -1.173; C 1.667 -1.837 -0.208; C 2.547 -3.036 -0.273; N 0.975 -1.461 0.863; C 0.641 -2.219 2.026; H 1.174 -1.229 -3.228; H 2.709 -1.842 -2.606; H 2.450 -0.101 -2.771; H 2.812 -3.379 0.724; H 3.465 -2.808 -0.814; H 2.041 -3.851 -0.795; H 1.404 -2.974 2.228; H 0.584 -1.556 2.891; H -0.326 -2.723 1.919; C -1.104 0.516 1.341; O -1.783 0.787 2.233"}}, {"species": "CO", "name": "carbon monoxide", "formula": "CO", "smiles": "[C-]#[O+]", "spin": "singlet"}], "run_times": ["search over shapes, conformers and spins, with the learned potential OrbMol-v2, 3 runs (2 to 20 atoms): 11 to 189 s each on 4 vCPUs (AMD EPYC, Intel Xeon).", "PBE0-D3(BJ) relaxations and vibrations, in the DFT code, 2 runs (18 to 20 atoms): 773 to 846 s each on 8 vCPUs (AMD EPYC).", "single points in four functionals, with PBE0's charges and bond orders, in the DFT code, 2 runs (18 to 20 atoms): 396 to 616 s each on 8 vCPUs (AMD EPYC, Intel Xeon).", "PBE0-D3(BJ) relaxations and vibrations, in the DFT code (2 atoms): 6 s on 4 vCPUs (AMD EPYC).", "single points in four functionals, with PBE0's charges and bond orders, in the DFT code (2 atoms): 9 s on 4 vCPUs (AMD EPYC).", "PBE0 single points without and with spin–orbit coupling, in the DFT code, 2 runs (18 to 20 atoms): 21 to 49 s each on 8 vCPUs (AMD EPYC, Intel Xeon).", "CCSD(T) in a triple-zeta basis, and MP2 in a quadruple-zeta one, in the DFT code (20 atoms): 30 s on one H200.", "CCSD(T) in a triple-zeta basis, and MP2 in a quadruple-zeta one, in the DFT code (18 atoms): 509 s on 32 vCPUs (AMD EPYC).", "PBE0 single points without and with spin–orbit coupling, in the DFT code (2 atoms): 3 s on 4 vCPUs (AMD EPYC).", "CCSD(T) in a triple-zeta basis, and MP2 in a quadruple-zeta one, in the DFT code (2 atoms): 3 s on 4 vCPUs (AMD EPYC).", "PBE0-D3(BJ) single points of the two unrelaxed fragments, in the DFT code (18 atoms): 116 s on 8 vCPUs (AMD EPYC)."]}